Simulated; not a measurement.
{"formula": "Ca2IrGe2", "space_group": "C2/m", "property": "optical response and colour of a metal", "method": {"name": "r²SCAN", "program": "dft", "known_error": "In our tests on 21 metals, its reflectance near 633 nm missed the measured one by 4 percentage points in the median, but by 19 to 28 in copper, TiN and AuAl₂, and in an earlier test by 38 in VN."}, "notes": ["The spectrum is that of independent particles, without local fields or spin–orbit coupling. The free electrons' damping isn't calculated, but taken as 0.1 eV. The transitions between bands are smeared by 0.1 eV, and their lifetimes, which would smooth peaks and dips, are left out.", "A reflectance is a flat surface's at normal incidence, and the colour is that of its mirror reflection in daylight. They and ε are means over polarisations. The film is free-standing and has that mean ε, and the sunlight is AM1.5G. The sphere is far smaller than the wavelength, and a value for a range is a mean over photon energy.", "The lowest plasmon is taken as the first energy at which ε₁ rises through zero with an ε₂ under 2, or under 5 if that zero is sharp. The strongest peak of energy loss can lie far higher. Over 8 eV ε₁ often grazes zero, so the plasmon can be many eV wide, and another zero could have counted. Its energy hasn't been tested against measurement."], "structure": {"cell": {"a": 10.996, "b": 4.326, "c": 10.36, "beta": 119.57}, "sites": [["Ca", "4i", 0.0053, 0, 0.1761], ["Ca", "4i", 0.1838, 0, 0.6091], ["Ir", "4i", 0.2757, 0, 0.1288], ["Ge", "4i", 0.3481, 0, 0.937], ["Ge", "4i", 0.4935, 0, 0.6226]], "relaxed_in": "r²SCAN", "starting_structure": "a calculated one from the Open Quantum Materials Database"}, "values": {"unscreened_plasma_energy_of_free_electrons_eV": 2.87, "least_unscreened_plasma_energy_over_polarisations_eV": 1.89, "polarisation_of_plasmon_and_onset": "in the direction in which the crystal conducts best", "lowest_plasmon_eV": 15.25, "interband_onset_eV": null, "reflectance_percent": {"450 nm": 44, "550 nm": 44, "633 nm": 43, "650 nm": 43}, "permittivity_at_633_nm": {"ε1": 6.6, "ε2": 14}, "interband_ε2": {"0.5 eV": 20, "0.75 eV": 22, "1 eV": 17, "1.25 eV": 13, "1.5 eV": 12, "2 eV": 14, "3 eV": 11, "5 eV": 6.9}, "colour_CIELAB": {"L*": 72, "a*": -1, "b*": -1, "C*": 1}, "sunlight_absorbed_by_an_opaque_piece_percent": 54, "daylight_through_a_10_nm_film_percent": 30, "width_of_hyperbolic_range_eV": 0.0, "absorption_of_a_small_sphere_in_water_um2_per_um3": {"400 to 700 nm": 15, "700 to 1350 nm": 6.8}, "mean_interband_ε2_from_800_to_2500_nm": 17}, "ground_state": {"method": "r²SCAN", "program": "dft", "energy_above_hull_meV_per_atom": 0, "magnetic_order": "none"}, "notes_on_the_results": {"notes": ["The free electrons' plasma energy is 2.87 eV (3.9 along b, 2.5 at 44° from a and 1.9 at 15° from c). The plasmon is given for light polarised in the direction in which the crystal conducts best. That polarisation's ε₁ first rises through zero at 1.33 eV, but with an ε₂ of 11 that is too damped to count as a plasmon. The lowest zero that is sharp, or has little loss, is the plasmon at 15.25 eV.", "For light polarised in the direction in which the crystal conducts best, the ε₂ of the transitions between bands is already over 1 at 0.3 eV, the lowest energy that is looked at, so no onset is given. A clear window, in which it stays under 1 just above the plasmon, is looked for only where the plasmon lies under 5 eV.", "At 633 nm, depending on the polarisation, the reflectance runs from 39 to 47%, a contrast of 8 points.", "The absorption of a small sphere of it in water has no strong, clear peak between 0.5 and 5 eV, but rises to 60 μm² per μm³ by 5 eV. The sphere's plasmon needs ε₁ near −3.5 and a small ε₂.", "From 2.68 eV to 5.52 eV, ε₁ is negative for one polarisation and positive for another, and that is the widest of several such stretches. But to count as hyperbolic it has to be larger in size than ε₂ in both, and no such range is 0.05 eV wide. Within that stretch it comes nearest at 3.00 eV, where ε is −2.9 + 12i at 41° from c and 3.8 + 10i at 11° from a."]}, "run_times": {"this_property": ["r²SCAN single point with independent-particle optics (10 atoms, 300 k-points, 157 bands, k·p interpolation between the k-points): 54 s on 16 vCPUs (AMD EPYC)."]}}